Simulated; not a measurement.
{"material": "amorphous Si₄O₅N₂", "defect": "La in place of Si", "method": "These results are calculated by density functional theory, in the hybrid HSE06 unless a key names another functional. The film is modelled by 6 periodic cells, with no surface, which were chosen from 32 for a low energy, a wide gap and few dangling bonds. First learned NEP potentials quenched them from the melt at about 4 K/ps and a chosen density, with springs against gas molecules, and the learned PET-MAD-S 1.6 annealed those. r²SCAN then aged each by keeping whichever of over 100 local disturbances lowered it, and r²SCAN+rVV10 relaxed it to zero stress. Plain r²SCAN then relaxed its atoms once more. Each site is a random Si atom of a cell. The film only relaxes about the defect, and isn't melted or annealed with it, so an impurity that was there during growth may be bonded otherwise. Our plane-wave PAW DFT code relaxed each charge at fixed volume and spin, first in r²SCAN (500 eV) from distorted starts and from the neighbouring charges' structures, and then in HSE06 (450 eV) from the best of those, at the k-point (¼, ¼, ¼), with Γ too for the band edges. Spin–orbit coupling and zero-point motion are left out. Charged cells have Kumagai and Oba's correction, and vertical levels that of Gake et al., both in our own code, with the film's dielectric constants from perturbation theory in r²SCAN, at Γ in one to three of its cells.", "known_error": "In our tests, mostly on vacancies, H and main-group guests in oxides and nitrides, a site's thermodynamic level in HSE06 moved by 0.05 eV in VASP at the same structures (root mean square), by 0.2 in a cell four times as large, and by 0.2 with 60% more starts, which moved a mean of six sites by 0.1. Most hardly moved, and a few by 1 eV or more. Those starts moved HSE06's vertical levels by 0.4 eV, and formation energies in both HSE06 and r²SCAN by 0.2, apart from two sites in Si₃N₄. Where we compared them, HSE06's gaps of such cells lay from about 1.5 eV under measured ones (SiO₂ and AlN) to about 1 over (Nb₂O₅), so whether a level near an edge is in a real film's gap isn't settled.", "check_against_measurements": "We found no measured level of an identified defect in an amorphous nitride. In HSE06, eleven vertical levels in amorphous oxides were 0.9 eV from measured absorption, photoemission and detrapping energies (root mean square), which misses our bar of 0.6, though an absorption also has the attraction that these leave out. The error in a change was 1.2 eV, against 2.1 for predicting none. HSE06's thermodynamic levels in two silicate glasses failed against redox potentials in melts: under 80% of pairs were in order, and changes were worse than predicting none. A melt compensates each charge and these cells don't, and the errors follow the defect's charge, by about 1 eV for each unit.", "warnings": ["Some of these results are doubtful; see the notes after them."], "definitions": "A level is the Fermi level at which two relaxed charges are equal in energy, whatever barrier lies between them. A vertical level keeps the atoms of its first charge, and has no attraction between electron and hole. Each method's edges are its own highest filled and lowest empty levels of the same cell with nothing added. They can be tail states, and they and the film's own traps can lie on the miscoordinated atoms that a fast quench leaves. U is the level at which a charge gains an electron less that at which it loses one. It is given only at sites where every carrier is on or beside the defect, and the spin on the La changes in both steps with no bond between anions made or broken, so its mean needn't be the difference of the mean levels. A carrier counts as spread if under about half of it lies in a sphere of 15 atoms' volume. So small a cell can't hold a shallow, hydrogen-like state. A state with no unpaired electron is spin-restricted. Each method has its own state of each charge, which is the lowest that it found, except that one with a spread carrier has to be 0.7 eV lower to count, and one with a carrier trapped elsewhere 0.5 eV. Charges that weren't tried can be lower, as the film itself can trap further carriers. A bond is any contact within 0.45 Å of the covalent radii's sum that no third atom bridges at over 80°. Formation energies have the Fermi level at the method's own valence edge, and exchange atoms with double hcp La and Si. They leave out what the glass itself gained, where undoing the defect shows a gain. If the La held all the change, its formal valence would be the charge plus 4.", "charges_tried": ["0", "−1"], "sites": 6, "levels": [{"charges": "0/−1", "above_valence_edge_in_hse06_ev": {"mean": 1.43, "standard_deviation": 0.35, "sites": 6}, "below_conduction_edge_in_hse06_ev": {"mean": 4.02, "standard_deviation": 0.51, "sites": 6}, "above_valence_edge_by_site_in_hse06_ev": [1.71, 1.19, 1.43, 1.67, 1.74, 0.87], "above_valence_edge_where_all_carriers_are_on_or_beside_the_defect_in_hse06_ev": {"mean": 1.5, "standard_deviation": 0.24, "sites": 4}, "above_valence_edge_in_r2scan_ev": {"mean": 0.88, "standard_deviation": 0.32, "sites": 6}, "notes_on_hse06": ["At 4 of the 6 sites the spin changes on the atoms beside the La, and hardly on the La itself.", "At 2 of the 6 sites a carrier lies mainly on the film's atoms beyond the defect's first neighbours at charge 0, in a trap that the film has anyway or that the defect made."]}], "vertical_levels": [{"from_charge": "0", "to_charge": "−1", "above_valence_edge_in_hse06_ev": {"mean": 3.09, "standard_deviation": 0.53, "sites": 4}, "below_conduction_edge_in_hse06_ev": {"mean": 2.39, "standard_deviation": 0.52, "sites": 4}, "above_valence_edge_by_site_in_hse06_ev": [3.14, 2.46, 3.02, 3.75, null, null], "notes_on_hse06": ["At 2 of the 6 sites there is no value, as a carrier lay away from the defect, the orbital nearest the gap wasn't the defect's, the changed state wasn't found on it, or a calculation failed. The mean leaves such sites out."]}, {"from_charge": "−1", "to_charge": "0", "above_valence_edge_in_hse06_ev": {"mean": 0.33, "standard_deviation": 0.26, "sites": 3}, "below_conduction_edge_in_hse06_ev": {"mean": 5.12, "standard_deviation": 0.2, "sites": 3}, "above_valence_edge_by_site_in_hse06_ev": [0.63, 0.2, 0.16, null, null, null], "notes_on_hse06": ["At 3 of the 6 sites there is no value, as a carrier lay away from the defect, the orbital nearest the gap wasn't the defect's, the changed state wasn't found on it, or a calculation failed. The mean leaves such sites out."]}], "states_in_hse06": [{"charge": "0", "sites_by_where_its_carriers_lie": {"on or beside the defect": 4, "some trapped elsewhere in the film": 2}, "sites_where_it_is_the_lowest_of_the_charges_tried_somewhere_in_the_gap": 6, "sites_by_unpaired_electrons": {"1": 6}, "sites_by_element_with_most_spin": {"N": 5, "O": 1}, "the_guests_spin_and_bonds_are_of": "the 4 of these sites with no carrier elsewhere", "spin_on_the_added_La_where_the_state_has_unpaired_electrons": {"mean": 0.0, "standard_deviation": 0.0, "sites": 4}, "bonds_of_the_added_La": {"O": {"mean_number": 4.2, "mean_length_angstrom": 2.52}, "N": {"mean_number": 2.8, "mean_length_angstrom": 2.59}}, "formation_energy_in_r2scan_ev": {"mean": 1.78, "standard_deviation": 1.98, "sites": 6}}, {"charge": "−1", "sites_where_it_is_the_lowest_of_the_charges_tried_somewhere_in_the_gap": 6, "sites_by_unpaired_electrons": {"0": 6}, "bonds_of_the_added_La": {"O": {"mean_number": 4.5, "mean_length_angstrom": 2.54}, "N": {"mean_number": 1.8, "mean_length_angstrom": 2.52}}, "formation_energy_in_r2scan_ev": {"mean": 2.66, "standard_deviation": 2.12, "sites": 6}}], "film": {"cells": 6, "atoms_in_a_cell": {"N": 20, "O": 50, "Si": 40}, "atoms_of_all_its_cells_by_number_of_bonds_in_r2scan": {"N": {"2": 3, "3": 117}, "O": {"2": 298, "3": 2}, "Si": {"3": 1, "4": 239}}, "density_in_r2scan_rvv10_g_per_cm3": 2.5, "static_dielectric_constant_in_r2scan": 4.69, "electronic_dielectric_constant_in_r2scan": 2.55, "gap_in_hse06_ev": 5.45, "gap_in_r2scan_ev": 4.48, "cells_found_to_trap_one_hole_stably_with_nothing_added_in_hse06": "6 of 6", "level_of_that_hole_above_valence_edge_in_hse06_ev": {"mean": 0.21, "standard_deviation": 0.18, "sites": 6}, "cells_found_to_trap_one_electron_stably_with_nothing_added_in_hse06": "6 of 6", "level_of_that_electron_above_valence_edge_in_hse06_ev": {"mean": 4.62, "standard_deviation": 0.86, "sites": 6}}, "notes_on_the_results": {"warnings": ["HSE06 often shares a hole between two O in silica, as at five of our six sites of Al there, where spin resonance finds it on one."]}, "run_times": ["a batch of r²SCAN relaxations in our DFT code, 49 runs (110 atoms): 12 to 616 s each on 16 vCPUs (AMD EPYC, Intel Xeon).", "a batch of r²SCAN single points in our DFT code, 6 runs (110 atoms): 8 to 16 s each on 16 vCPUs (AMD EPYC).", "a batch of HSE06 relaxations in our DFT code, 24 runs (110 atoms): 53 to 1,348 s each on 16 vCPUs (AMD EPYC).", "a batch of HSE06 single points in our DFT code, 10 runs (110 atoms): 26 to 5,723 s each on 16 vCPUs (AMD EPYC)."]}